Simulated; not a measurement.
{"material": "amorphous Ti₅₃Ta₃₆Al₁₁ oxide", "nominal_atomic_percent": {"Al": 3.52, "O": 68.0, "Ta": 11.52, "Ti": 16.96}, "how_its_cells_were_made": "The learned potential PET-MAD-S 1.6 cooled 6 melts of about 100 atoms (starting temperature 3700 to 4200 K) at 82 to 93 K/ps, with its pressure corrected to DFT's, to 45% of their starting temperature, and then to 300 K in a few ps. VASP, in r²SCAN+rVV10 without spin, then relaxed each glass's atoms and volume at 0 K. Springs kept the hot anions from pairing. So fast a quench leaves more disorder than a real glass has, and the composition may really crystallise or unmix.", "cell": "Number 4 of 6. One cell's values scatter about the glass's.", "atoms_in_the_cell": {"Al": 3, "O": 66, "Ta": 11, "Ti": 17}, "structure": {"method": "A learned potential's quench, last relaxed in r²SCAN+rVV10 by our DFT code.", "cubic_cell_side_angstrom": 10.728, "positions_angstrom": {"Al": [[6.22, 7.72, 3.15], [9.72, 2.17, 5.81], [10.56, 4.94, 4.92]], "O": [[6.21, 0.04, 5.1], [10.25, 5.17, 9.15], [1.77, 0.97, 4.56], [1.77, 0.77, 10.38], [3.27, 1.73, 6.97], [2.99, 3.45, 4.64], [7.03, 8.67, 6.77], [8.19, 9.91, 0.85], [0.16, 0.91, 6.36], [5.82, 6.43, 8.69], [5.41, 7.76, 4.76], [0.47, 3.21, 0.01], [10.34, 5.47, 1.03], [6.06, 8.9, 9.7], [0.5, 7.9, 10.2], [9.37, 5.5, 3.8], [1.59, 3.86, 2.47], [5.04, 1.68, 2.94], [1.45, 3.57, 7.26], [6.17, 5.34, 5.8], [5.68, 5.48, 0.39], [9.94, 1.15, 9.08], [2.47, 8.94, 1.15], [2.22, 6.42, 7.49], [8.21, 3.87, 9.38], [2.45, 5.91, 1.48], [9.08, 9.07, 8.99], [1.2, 5.87, 4.39], [5.36, 7.94, 1.59], [3.5, 3.48, 0.64], [3.68, 5.66, 5.15], [2.22, 5.09, 9.56], [0.04, 1.5, 2.11], [4.37, 7.32, 7.04], [5.24, 0.17, 7.75], [8.35, 1.87, 4.83], [5.42, 2.53, 5.6], [10.42, 9.92, 3.65], [5.39, 0.19, 0.75], [10.34, 5.36, 6.63], [6.2, 2.71, 0.99], [0.17, 3.16, 4.86], [8.83, 2.09, 0.44], [2.27, 8.89, 5.24], [8.0, 7.12, 10.72], [0.99, 9.84, 8.46], [9.06, 3.09, 7.15], [4.41, 1.68, 9.73], [7.99, 6.29, 7.46], [8.29, 0.54, 7.22], [7.02, 6.2, 2.7], [3.3, 7.23, 3.29], [10.25, 9.2, 6.26], [8.18, 4.47, 1.37], [3.83, 7.08, 10.21], [2.68, 1.35, 2.03], [9.5, 7.94, 1.95], [7.13, 0.75, 9.6], [3.42, 9.66, 9.54], [6.47, 2.57, 7.93], [7.55, 8.79, 3.53], [4.26, 4.25, 8.11], [6.62, 3.63, 3.69], [7.59, 0.66, 2.7], [4.59, 4.72, 2.92], [10.6, 10.05, 0.43]], "Ta": [[7.34, 0.92, 0.75], [6.32, 6.95, 6.85], [4.3, 1.77, 1.19], [10.01, 10.22, 7.88], [6.3, 4.52, 1.79], [0.77, 10.04, 5.12], [3.79, 6.06, 8.6], [0.06, 1.2, 0.14], [5.08, 4.16, 4.82], [6.65, 1.62, 4.14], [2.62, 5.29, 3.41]], "Ti": [[6.69, 10.43, 6.78], [1.38, 2.09, 3.07], [3.49, 7.56, 1.32], [1.03, 5.15, 7.95], [8.94, 4.84, 7.87], [6.23, 7.29, 10.48], [8.81, 9.57, 2.64], [2.04, 2.42, 5.95], [1.67, 9.54, 10.21], [8.99, 6.1, 2.21], [9.59, 8.38, 10.67], [5.01, 10.4, 9.55], [1.97, 4.37, 0.51], [3.63, 7.54, 5.17], [8.04, 2.09, 8.59], [9.55, 4.16, 0.04], [4.64, 2.39, 8.07]]}}, "density": {"method": "The volume that VASP's r²SCAN+rVV10 gave after the learned potential's quench.", "known_error": "It was 4% from the measured density (root mean square) in 45 oxide glasses and dense films.", "g_per_cm3": 5.3}, "thermal_conductivity": {"method": "Calculated by the harmonic theory of Allen and Feldman, in r²SCAN+rVV10 without spin, by our plane-wave PAW DFT code. That relaxed the cell's atoms again at its volume, to 0.003 eV/Å, and found its force constants by perturbation theory, at 500 eV and Γ. They were interpolated to 4×4×4 wavevectors, with the long-ranged forces of the Born charges. A mode's diffusivity sums its couplings to the others by the heat flux, and we gave that sum's delta function a Gaussian's standard deviation of 1.3 meV, which is four spacings of the lower half of the modes. The modes have Bose–Einstein statistics, and the structure is frozen at every temperature. Anharmonicity, the long free paths of sound waves, any electrons' heat and a film's interfaces are left out.", "known_error": "It usually reads low, and it failed its check on films. For about 55 bulk oxide glasses at room temperature, it gave a median 0.8 of the measured value, and 0.65 to 1.1 for eight in ten. About a quarter of those were measured as diffusivities, which we multiplied by our own heat capacities. For 19 oxide and nitride films the median was 0.8 too, but that range was 0.5 to 1.6, and it predicted the changes between one laboratory's films no better than assuming none. In–Zn and In–Ga–Zn oxides read 0.45 to 0.75, and no oxide of Hf or Zr could be checked. Other temperatures are nearly unchecked, and the cold values can be much lower still, as Si₃N₄'s was at 100 K.", "at_300_k_w_per_m_k": 0.8, "along_x_y_and_z_at_300_k_w_per_m_k": [0.849, 0.73, 0.821], "by_temperature_w_per_m_k": {"100 K": 0.357, "150 K": 0.518, "200 K": 0.641, "250 K": 0.732, "300 K": 0.8, "400 K": 0.889, "500 K": 0.941, "600 K": 0.973}}, "dielectric_response": {"method": "Perturbation theory in r²SCAN+rVV10 by our DFT code, on a shifted 2×2×2 mesh, with the ions' part from the harmonic modes at Γ. One soft mode can dominate that part in a cell.", "known_error": "These weren't themselves checked against measurements. In 356 oxide cells both constants were a median 2% above those of a method in VASP, whose static constant erred by about 25% against measured oxides. That one was 1.6 to 1.8 times too high for five of nine films with much La or Zr, and only 0.4 to 0.6 of the four highest measured constants, those of Nb₂O₅, SrTa₂O₆, LaLuO₃ and a bismuth borate.", "electronic_dielectric_constant": 4.54, "static_dielectric_constant": 18.4, "mean_born_charges_e": {"Al": 3.29, "O": -2.46, "Ta": 6.06, "Ti": 5.04}}, "run_times": ["r²SCAN+rVV10 relaxation, perturbation theory with a field and Allen–Feldman sums in our DFT code (97 atoms): 502 s on 16 vCPUs (AMD EPYC)."]}